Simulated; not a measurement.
{"formula": "CrMoSiO6", "space_group": "P4_2nm", "property": "refractive index and optical absorption", "method": {"name": "r²SCAN+U by independent particles, moved to HSE06's gap, without excitons, local fields, phonons or spin–orbit coupling", "program": "dft", "known_error": "We have no test on magnets, and in our tests on 54 other crystals with direct gaps over 1.2 eV, it missed the refractive index measured below the gap by 3% on average."}, "notes": ["In a magnet one shift for all transitions is crude, and those within an ion's own shell, which colour many such crystals, are missing.", "The onsets share the error of HSE06's gap. In our tests on 44 magnetic insulators of 3d metals, HSE06 missed the measured gap, mostly an edge of absorption, by 0.7 eV on average, and was usually too wide.", "The remaining notes are on the crystal's structure and ground state.", "The gap in r²SCAN+U may be too narrow, but a U on Mo or W can also open a gap in a crystal that is really a metal.", "r²SCAN+U can choose the wrong magnetic order, or give one to a crystal that really has none."], "caution": "Some of these results are doubtful; see the notes after them.", "values": {"refractive_index_at_long_wavelengths": 2.39, "electronic_permittivity": 5.69, "refractive_index_at_589_nm": 2.57, "refractive_index_at_589_nm_by_polarisation": {"across c": 2.55, "along c": 2.61}, "birefringence_at_long_wavelengths": 0.105, "birefringence_at_589_nm": 0.064, "abbe_number": null, "onset_of_direct_absorption_at_1_per_μm_eV": 2.42, "onset_above_band_gap_eV": 0.25, "onset_of_direct_absorption_at_10_per_μm_eV": 3.09, "direct_absorption_at_589_nm_per_μm": 0, "efficiency_of_an_ideal_solar_cell_0.5_μm_thick_by_direct_absorption_percent": 12.1}, "structure": {"cell": {"a": 4.44, "c": 8.721}, "sites": [["Cr", "2a", 0, 0, 0], ["Mo", "2a", 0, 0, 0.3297], ["Si", "2a", 0, 0, 0.6632], ["O", "4c", 0.1881, 0.1881, 0.5087], ["O", "4c", 0.1908, 0.1908, 0.816], ["O", "4c", 0.2159, 0.2159, 0.1623]], "relaxed_in": "r²SCAN+U (U = 1 eV on Cr and 2.7 eV on Mo)", "starting_structure": "a calculated one from the Alexandria database"}, "ground_state": {"method": "r²SCAN+U", "program": "dft", "energy_above_hull_meV_per_atom": 70, "magnetic_order": "antiferromagnetic"}, "notes_on_the_results": {"notes": ["Every transition is moved up by 1.01 eV, which makes the least direct gap 2.42 eV, as in HSE06. The band gap in HSE06 is 2.18 eV, and without phonons nothing is absorbed between the two.", "The transition across r²SCAN+U's least direct gap, at M, is weak: its Kane energy 2|p|²/m is 0.21 eV, as a mean over polarisations (0.31 across c and 0.00 along c). No transition at that point up to 3.0 eV higher has a mean Kane energy of 1 eV.", "Some polarisation reaches 1 per μm at 2.42 eV, and at 2.70 eV all of them do, a spread of 0.28 eV. By axis, it is first reached at 2.42 eV across c and 2.70 eV along c.", "Up to 9 eV, the mean ε₂, smoothed by 0.1 eV, has peaks of 3.8 at 3.4 eV, 4.6 at 4.7 eV, 5.3 at 5.2 eV and 4.3 at 7.9 eV.", "The mean index rises by 0.1750 from 656 to 486 nm, for an Abbe number of 9.0, which doesn't count, since the crystal absorbs at or near those wavelengths.", "Sunlight (AM1.5G) offers 11.1 mA/cm² above the band gap of 2.18 eV, of which a film 500 nm thick on a mirror, with no reflection at its front, absorbs 7.1 by direct transitions. With only the radiative loss of a perfect absorber with that gap, a film's efficiency would be 12.1%.", "HSE06 can hold up moments and open a false gap in a compound of a 4d or 5d metal that is really a metal, as many ruthenates and molybdates are."]}, "run_times": {"this_property": ["HSE06 single point with band energies (18 atoms, 75 k-points, bands at 6 k-points, spin-polarised): 50 s on 16 vCPUs (AMD EPYC).", "r²SCAN+U single point with independent-particle optics (18 atoms, 216 k-points, 132 bands, k·p interpolation between the k-points, spin-polarised): 66 s on 16 vCPUs (AMD EPYC).", "r²SCAN+U single point with independent-particle optics (18 atoms, 216 k-points, 1 k-point for the optics, 43 empty bands, spin-polarised): 39 s on 16 vCPUs (AMD EPYC).", "Together these used 41 vCPU-minutes."]}}